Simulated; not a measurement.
{"formula": "Ti3Pt2Zn2", "space_group": "Cmmm", "property": "orbital make-up of the electronic states", "method": {"name": "r²SCAN, with Löwdin's projections of the states", "program": "our DFT code", "known_error": "In our tests on 61 crystals, our DFT code and VASP agreed within 0.05 eV on a centre and 1 point on a share nine times in ten, but another choice of orbitals often changes a share by 10 to 60% of itself, and typically moves a centre by 0.1 eV, or by 0.3 for an early metal's d and 0.7 for a metal's p."}, "notes": ["Our DFT code projects the states on free atoms' orbitals, made orthogonal by Löwdin's method, and our own script averages over energy, so counts and shares are approximate.", "A shell's centre is the mean energy of the middle 80% of its filled states, over all its element's atoms, and its marks are the means around their 10% and 90% points. Its count includes its share of the bonds, so a formally empty shell has one too.", "In our tests against measurement (in arXiv:1505.05245 and arXiv:2007.11150), r²SCAN put the d states of Zn and Cd 1.6 to 3.2 eV too high.", "Energies are from the Fermi level, and states are counted down to −12 eV, or −17 for Ti 3d and Zn 3d. A shell may have gaps between its marks, so its centre is a mean and needn't be a level. Weight in a distant band can pull a mark far out, and the centre too.", "Densities of states are of both spins, and are converged to about 5%, except beside narrow peaks and in dips. Those at the Fermi level are averaged over about 0.1 eV, so beside a steep edge they take in its tail.", "The rest of the states lies in shells that aren't named, such as most elements' outer s, or in no orbital, as between the atoms. Most metals' empty p shells aren't projected on, so their neighbours' counts and shares take in part of that weight.", "These states are calculated without spin–orbit coupling, which would split Pt 5d.", "The remaining notes are on the crystal's structure and ground state.", "r²SCAN can give a metal moments that are too large, or that the real one lacks, and can choose the wrong order."], "structure": {"cell": {"a": 4.047, "b": 18.523, "c": 2.819}, "sites": [["Ti", "2a", 0, 0, 0], ["Ti", "4i", 0, 0.1473, 0], ["Pt", "4j", 0, 0.4241, 0.5], ["Zn", "4j", 0, 0.2841, 0.5]], "relaxed_in": "r²SCAN", "starting_structure": "a calculated one from the Alexandria database"}, "values": {"filled_shells": {"Ti 3d": {"electrons_per_atom": 3.0, "centre_eV": -1.87, "lower_mark_eV": -5.2, "upper_mark_eV": -0.3}, "Pt 5d": {"electrons_per_atom": 8.9, "centre_eV": -4.07, "lower_mark_eV": -5.5, "upper_mark_eV": -2.3}, "Zn 3d": {"electrons_per_atom": 9.9, "centre_eV": -7.61, "lower_mark_eV": -8.1, "upper_mark_eV": -6.9}}, "states_at_the_fermi_level_per_eV_per_atom": 0.48, "mean_states_per_eV_per_atom_in_ranges_from_the_fermi_level": {"−1.5 to 0 eV": 0.73, "−0.3 to 0 eV": 0.55, "0 to 0.3 eV": 0.44, "0 to 1.5 eV": 0.87}, "shares_at_the_fermi_level_percent": {"Ti 3d": 72, "Pt 5d": 10, "Zn 3d": 1, "the rest": 17}, "states_at_the_fermi_level_per_eV_per_atom_of_its_element": {"Ti 3d": 0.81, "Pt 5d": 0.17, "Zn 3d": 0.014}}, "ground_state": {"method": "r²SCAN", "program": "our DFT code", "energy_above_hull_meV_per_atom": 64, "magnetic_order": "antiferromagnetic"}, "notes_on_the_results": {"notes": ["Within 1.5 eV of the Fermi level the density of states, per eV and atom and averaged over about 0.1 eV, is highest (1.15) at +1.00 eV. Within 1.5 eV of the Fermi level it is lowest (0.42) at +0.20 eV."]}, "run_times": {"this_property": ["Our DFT code, r²SCAN single point with density of states (14 atoms, 260 k-points, 1,449-point k-mesh for the density of states, spin-polarised): 82 s on 16 vCPUs (AMD EPYC)."]}}